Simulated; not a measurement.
{"formula": "HfTiRu2", "space_group": "P4/mmm", "property": "optical response and colour of a metal", "method": {"name": "r²SCAN", "program": "dft", "known_error": "In our tests on 21 metals, its reflectance near 633 nm missed the measured one by 4 percentage points in the median, but by 19 to 28 in copper, TiN and AuAl₂, and in an earlier test by 38 in VN."}, "notes": ["The spectrum is that of independent particles, without local fields or spin–orbit coupling. The free electrons' damping isn't calculated, but taken as 0.1 eV. The transitions between bands are smeared by 0.1 eV, and their lifetimes, which would smooth peaks and dips, are left out.", "A reflectance is a flat surface's at normal incidence, and the colour is that of its mirror reflection in daylight. They and ε are means over polarisations. The film is free-standing and has that mean ε, and the sunlight is AM1.5G. The sphere is far smaller than the wavelength, and a value for a range is a mean over photon energy.", "The lowest plasmon is taken as the first energy at which ε₁ rises through zero with an ε₂ under 2, or under 5 if that zero is sharp. The strongest peak of energy loss can lie far higher. Over 8 eV ε₁ often grazes zero, so the plasmon can be many eV wide, and another zero could have counted. Its energy hasn't been tested against measurement."], "structure": {"cell": {"a": 3.151, "c": 6.305}, "sites": [["Hf", "1a", 0, 0, 0], ["Ti", "1b", 0, 0, 0.5], ["Ru", "2h", 0.5, 0.5, 0.2612]], "relaxed_in": "r²SCAN", "starting_structure": "a calculated one from the Materials Project"}, "values": {"unscreened_plasma_energy_of_free_electrons_eV": 4.42, "polarisation_of_plasmon_and_onset": "none, as they are those of the mean ε", "lowest_plasmon_eV": 10.68, "interband_onset_eV": null, "reflectance_percent": {"450 nm": 55, "550 nm": 56, "633 nm": 56, "650 nm": 56}, "permittivity_at_633_nm": {"ε1": 19, "ε2": 32}, "interband_ε2": {"0.5 eV": 15, "0.75 eV": 24, "1 eV": 21, "1.25 eV": 19, "1.5 eV": 20, "2 eV": 32, "3 eV": 28, "5 eV": 15}, "colour_CIELAB": {"L*": 80, "a*": 0, "b*": 1, "C*": 1}, "sunlight_absorbed_by_an_opaque_piece_percent": 45, "daylight_through_a_10_nm_film_percent": 13, "width_of_hyperbolic_range_eV": 0.0, "absorption_of_a_small_sphere_in_water_um2_per_um3": {"400 to 700 nm": 7.6, "700 to 1350 nm": 3.6}, "mean_interband_ε2_from_800_to_2500_nm": 21}, "ground_state": {"method": "r²SCAN", "program": "dft", "energy_above_hull_meV_per_atom": 30, "magnetic_order": "none"}, "notes_on_the_results": {"notes": ["The mean ε₁ first rises through zero at 0.78 eV, but with an ε₂ of 27 that is too damped to count as a plasmon. The lowest zero that is sharp, or has little loss, is the plasmon at 10.68 eV.", "Up to 8 eV, the mean ε₂ of the transitions between bands has local peaks of 24 at 0.8 eV and 32 at 2.1 eV. It is already over 1 at 0.3 eV, the lowest energy that is looked at, so no onset is given. A clear window, in which it stays under 1 just above the plasmon, is looked for only where the plasmon lies under 5 eV.", "The absorption of a small sphere of it in water has no strong, clear peak between 0.5 and 5 eV, but rises to 37 μm² per μm³ by 5 eV. The sphere's plasmon needs ε₁ near −3.5 and a small ε₂.", "From 3.08 eV to 3.46 eV, ε₁ is negative for one polarisation and positive for another, and that is the widest of several such stretches. But to count as hyperbolic it has to be larger in size than ε₂ in both, and no such range is 0.05 eV wide. Within that stretch it comes nearest at 3.20 eV, where ε is 2.8 + 26i across c and −2.7 + 25i along c."]}, "run_times": {"this_property": ["r²SCAN single point with independent-particle optics (4 atoms, 968 k-points, 484-point k-mesh for the optics, 76 bands, k·p interpolation between the k-points): 42 s on 4 vCPUs (AMD EPYC)."]}}